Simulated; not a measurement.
{"formula": "KScGeTe3", "space_group": "P2_1/m", "property": "orbital make-up of the electronic states", "method": {"name": "r²SCAN+rVV10, with Löwdin's projections of the states", "program": "our DFT code", "known_error": "In our tests on 61 crystals, our DFT code and VASP agreed within 0.05 eV on a centre and 1 point on a share nine times in ten, but another choice of orbitals often changes a share by 10 to 60% of itself, and typically moves a centre by 0.1 eV, or by 0.3 for an early metal's d and 0.7 for a metal's p."}, "notes": ["Our DFT code projects the states on free atoms' orbitals, made orthogonal by Löwdin's method, and our own script averages over energy, so counts and shares are approximate.", "A shell's centre is the mean energy of the middle 80% of its filled states, over all its element's atoms, and its marks are the means around their 10% and 90% points. Its count includes its share of the bonds, so a formally empty shell has one too.", "Energies are from the valence-band top, and states are counted down to −17 eV. A shell may have gaps between its marks, so its centre is a mean and needn't be a level. Weight in a distant band can pull a mark far out, and the centre too.", "The shares of the highest filled and the lowest empty state are means over any states that are degenerate with them. Those within 0.3 eV can differ, since a flatter band nearby can outweigh that state.", "The rest of the states lies in shells that aren't named, such as most elements' outer s, or in no orbital, as between the atoms. Most metals' empty p shells aren't projected on, so their neighbours' counts and shares take in part of that weight.", "The d shell of Sc is wide enough to take in part of the neighbours' states, so its weight in the filled states can be too high.", "These states are calculated without spin–orbit coupling, which would split Te 5p.", "The remaining notes are on the crystal's structure and ground state.", "Without spin–orbit coupling, a narrow gap in r²SCAN+rVV10 of a compound of Sb, Te, Hg or Tl can be too wide as well as too narrow.", "With spin–orbit coupling a gap in r²SCAN+rVV10 is usually too narrow, so it needn't be nearer the real one than the gap without."], "values": {"filled_shells": {"K 3p": {"electrons_per_atom": 6.0, "centre_eV": -14.39, "lower_mark_eV": -14.5, "upper_mark_eV": -14.3}, "Sc 3d": {"electrons_per_atom": 1.7, "centre_eV": -2.19, "lower_mark_eV": null, "upper_mark_eV": -1.2}, "Ge 4s": {"electrons_per_atom": 1.7, "centre_eV": -7.77, "lower_mark_eV": -12.0, "upper_mark_eV": -1.6}, "Ge 4p": {"electrons_per_atom": 2.3, "centre_eV": null, "lower_mark_eV": null, "upper_mark_eV": -1.3}, "Te 5s": {"electrons_per_atom": 1.8, "centre_eV": -10.82, "lower_mark_eV": -11.9, "upper_mark_eV": -8.2}, "Te 5p": {"electrons_per_atom": 4.6, "centre_eV": -2.28, "lower_mark_eV": -4.1, "upper_mark_eV": -0.9}}, "shares_within_0.3_eV_of_the_valence_band_top_percent": {"Te 5p": 77, "Ge 4s": 9, "Ge 4p": 7, "Sc 3d": 4, "Te 5s": 1, "the rest": 3}, "shares_within_0.3_eV_of_the_conduction_band_bottom_percent": {"Ge 4p": 38, "Te 5p": 22, "Sc 3d": 16, "Ge 4s": 11, "Te 5s": 4, "the rest": 9}, "shares_of_the_highest_filled_state_percent": {"Te 5p": 73, "Ge 4s": 12, "Ge 4p": 8, "Sc 3d": 3, "Te 5s": 1, "the rest": 3}, "shares_of_the_lowest_empty_state_percent": {"Ge 4p": 46, "Te 5p": 21, "Ge 4s": 15, "Te 5s": 6, "Sc 3d": 3, "the rest": 9}}, "structure": {"cell": {"a": 8.949, "b": 4.147, "c": 11.17, "beta": 110.05}, "sites": [["K", "2e", 0.2247, 0.25, 0.2769], ["Sc", "2e", 0.6311, 0.25, 0.1577], ["Ge", "2e", 0.1183, 0.25, 0.5502], ["Te", "2e", 0.119, 0.25, 0.7882], ["Te", "2e", 0.6103, 0.25, 0.8934], ["Te", "2e", 0.6627, 0.25, 0.4316]], "relaxed_in": "r²SCAN+rVV10", "starting_structure": "a calculated one from the Alexandria database"}, "ground_state": {"method": "r²SCAN+rVV10", "program": "our DFT code", "energy_above_hull_meV_per_atom": 12, "magnetic_order": "none"}, "notes_on_the_results": {"notes": ["Part of Ge 4p lies far down, among the s bands, which pull its lower mark down to −10.5 eV, and can pull its centre too, which comes out at −3.88 eV, so neither is given as a value.", "Part of Sc 3d lies far down, among the s bands, which pull its lower mark down to −6.9 eV, so that isn't given as a value.", "The highest energy at which K 3p holds most of the states is −14.32 eV, and the next band begins 1.70 eV above that."]}, "run_times": {"this_property": ["Our DFT code, r²SCAN+rVV10 single point with density of states (12 atoms, 84 k-points, 588-point k-mesh for the density of states): 32 s on 16 vCPUs (AMD EPYC)."]}}